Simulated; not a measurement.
{"formula": "Mg2Pt3O8", "space_group": "C2/m", "property": "point defect", "of": {"defect": "interstitial Mg"}, "method": {"name": "r²SCAN supercell at one k-point, searched from several starting structures in PBEsol, corrected for its size, and set against HSE06's band edges", "program": "VASP 6.6.1, with our DFT code for the band edges and the permittivity, and pydefect 0.10.1 for the correction"}, "notes": ["Charges from +2 to −2 were calculated, in a supercell of 78 atoms whose images lie 9.6 Å apart. There, at one mean-value k-point, away from Γ, VASP relaxed eleven defect structures with PBEsol, and then, with r²SCAN, the best at each charge that the defect held. A relaxation stops, often at its first step in the second functional, once it is predicted to gain under 4 meV more in the first or 8 meV in the second, and that gain is counted. One that runs out of steps may have up to 50 meV left. The size correction (after Kumagai and Oba) uses a static permittivity of 7.3 to 10.3 by axis.", "Only its likeliest places were calculated, so a lower one may have been missed. Only the nearest neighbours are listed, so longer bonds may be left out. In such a compound of Pt, HSE06's gap may be too wide as well as too narrow, and the levels' depths err with it. The edges' error also passes into the formation energies of charged states, and of those with a shallow or localised carrier.", "The remaining notes are on the crystal's structure and ground state.", "In our tests on compounds of Rh, Ir, Pd, Pt or Au with oxygen or a halogen, the gap in r²SCAN was typically 30 to 50% narrower than HSE06's, which may itself be too wide."], "caution": "Some of these results are doubtful; see the notes after them.", "structure": {"cell": {"a": 9.634, "b": 6.03, "c": 5.297, "beta": 100.75}, "sites": [["Mg", "4i", 0.2976, 0, 0.9202], ["Pt", "2a", 0, 0, 0], ["Pt", "4h", 0, 0.2516, 0.5], ["O", "4i", 0.1046, 0, 0.3645], ["O", "4i", 0.3961, 0, 0.6274], ["O", "8j", 0.1224, 0.2276, 0.8574]], "relaxed_in": "r²SCAN", "starting_structure": "a calculated one from the Alexandria database"}, "values": {"host_band_gap_eV": 3.04, "stable_charges": [2, 1], "further_charges_may_be_stable": true, "transition_levels": [{"charges": "+2/+1", "above_valence_band_eV": 1.38, "below_conduction_band_eV": 1.66}], "formation_energy_with_fermi_level_at_valence_band_top_eV": {"+2": 0.92, "+1": 2.29}, "formation_energy_with_fermi_level_in_mid_gap_eV": 3.82, "growth_for_these_energies": {"chemical_potentials_from_elements_at_0_K_eV": {"Mg": -5.71}, "in_equilibrium_with": ["the phases into which the crystal would decompose, in its place", "solid PtO₂ from the Materials Project", "solid Mg₂PtO₄ (structure by analogy)", "solid MgPt₃O₆ from the Materials Project"]}, "unpaired_electrons": {"+2": 0, "+1": 1}}, "ground_state": {"method": "r²SCAN", "program": "our DFT code", "energy_above_hull_meV_per_atom": 35, "magnetic_order": "none"}, "notes_on_the_results": {"notes": ["Aligned by the mean electrostatic potential, HSE06's valence-band top lies 0.91 eV below r²SCAN's, and its conduction-band bottom 0.44 eV above r²SCAN's, whose gap is 1.69 eV with the supercell's settings. These values leave out spin–orbit coupling, which widens the ground state's gap by 0.04 eV. Unless it is said below, a deep level stays put while those edges move, so its depth changes by that edge's shift.", "At a charge of +2, it has 6 O at 2.05 to 2.34 Å. At a charge of +1, with one unpaired electron and 83% of the atoms' spin on one Pt and one O, it has 6 O at 2.03 to 2.26 Å. At a charge of −2, it has 3 O at 1.91 to 1.95 Å, and one Pt atom has moved 1.2 Å away from it.", "By these energies the crystal can't form from O₂ at 1000 K and 1 bar (−1.10 eV for O), so, of the growths that its competing phases allow, the one that needs the least of that gas is taken, whether or not it is the best. These energies put the crystal 35 meV per atom above its competing phases of other formulas, so it is taken as level with them, which narrows the chemical potentials' range or fixes them. From its element at 0 K, whatever else that would form, it costs 5.71 eV less.", "The following capture's numbers are only for information, and aren't settled, since the energy of one of its two charges isn't. At a charge of −2 the defect can capture a hole from the valence-band top, which frees 1.62 eV. The atoms then rearrange, by 29.6 amu^½ Å in mass-weighted distance, and give 0.27 eV to phonons, so the emission peaks at 1.35 eV. Of that relaxation, 0.14 eV is the correction for the cell's size, mostly for the ions' polarisation beyond it. The motion and its forces are only those within the cell. An atom moves by 1.5 Å or more, so that distance is too long if a like site lies nearer. By the forces that set off that motion, the phonons' mean energy is 47 meV, and so the Huang–Rhys factor is 5.8. That makes the band 0.27 eV wide at half its height in the cold, and 0.31 eV at 300 K. The two states' parabolas cross 1.7 eV up, which is the classical barrier to capture without light. Any error in HSE06's gap passes into these energies. This capture is at the level (−1/−2), 1.62 eV above the valence-band top and 1.42 eV below the conduction-band bottom. That isn't among the levels above, since the state at a charge of −1 misses being stable by 0.19 eV where it comes nearest. In that state, with one unpaired electron and 59% of the atoms' spin on one Pt, it has 6 O at 1.94 to 2.11 Å.", "At a charge of −2 the defect has more electrons than its kind usually holds. The extra electrons may be trapped on the host's atoms beside it, and no run shows whether they would be lower if trapped far away.", "A charge more negative than 0 would be unusual for this defect, and isn't counted. Whether a charge more negative than +1 is stable isn't known, since that turns on an energy that this method can't give.", "These numbers aren't settled, and are only for information. With the Fermi level at the valence-band top, the formation energy came out at 4.16 eV at a charge of 0, 6.11 eV at −1 and 7.73 eV at −2. Counted from the valence-band top, the runs put the level (+1/−2) at 1.81 eV.", "The remaining notes are on the crystal's structure and ground state.", "Another structure of this formula, one built by analogy with a form of Ca₂Pt₃O₈, in space group R-3m, lies 8 meV per atom below the crystal."], "on_the_method": {"known_error": "This sort of defect wasn't checked systematically, but donors' levels deeper than 0.1 eV were 0.4 eV from measured ones on average, and anion vacancies' 0.6 eV; formation energies were 0.5 eV off for Schottky and Frenkel pairs, nearly all in halides, and a like calculation of neutral oxygen vacancies was 0.8 eV off."}}, "run_times": {"this_property": ["Our DFT code, r²SCAN single point (13 atoms, 72 k-points): 11 s on 4 vCPUs (Intel Xeon).", "Our DFT code, HSE06 single point with band energies (13 atoms, 75 k-points, bands at 6 k-points): 98 s on 16 vCPUs (Intel Xeon).", "Our DFT code, r²SCAN single point with band energies (13 atoms, 135 k-points, bands at 4 k-points): 14 s on 4 vCPUs (Intel Xeon).", "Our DFT code, r²SCAN DFPT Γ-point phonons, permittivity and Born charges with their ground state (13 atoms, 5×5×5 k-mesh, further k-points of its own for the field's response): 51 s on 16 vCPUs (AMD EPYC).", "pydefect, finite-size charge corrections, 16 runs: 2 to 3 s each on 4 vCPUs, summing to 36 s.", "Its runs, timed or not, include those on the perfect crystal, and any on an element, but not those behind its hull of competing phases."]}}